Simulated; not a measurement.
{"formula": "Bi2Ti2O7", "space_group": "Fd-3m", "property": "orbital make-up of the electronic states", "method": {"name": "r²SCAN, with Löwdin's projections of the states", "program": "our DFT code", "known_error": "In our tests on 61 crystals, our DFT code and VASP agreed within 0.05 eV on a centre and 1 point on a share nine times in ten, but another choice of orbitals often changes a share by 10 to 60% of itself, and typically moves a centre by 0.1 eV, or by 0.3 for an early metal's d and 0.7 for a metal's p."}, "notes": ["Our DFT code projects the states on free atoms' orbitals, made orthogonal by Löwdin's method, and our own script averages over energy, so counts and shares are approximate.", "A shell's centre is the mean energy of the middle 80% of its filled states, over all its element's atoms, and its marks are the means around their 10% and 90% points. Its count includes its share of the bonds, so a formally empty shell has one too.", "What a shell has below the lowest energy that is counted, as in the 2s bands of N, O and F, is left out, so its count can be short.", "Energies are from the valence-band top, and states are counted down to −12 eV, or −17 for Bi 6s. A shell may have gaps between its marks, so its centre is a mean and needn't be a level. Weight in a distant band can pull a mark far out, and the centre too.", "The shares of the highest filled and the lowest empty state are means over any states that are degenerate with them. Those within 0.3 eV can differ, since a flatter band nearby can outweigh that state.", "The rest of the states lies in shells that aren't named, such as most elements' outer s, or in no orbital, as between the atoms. Most metals' empty p shells aren't projected on, so their neighbours' counts and shares take in part of that weight.", "These states are calculated without spin–orbit coupling, which would split Bi 6p.", "The remaining notes are on the crystal's structure and ground state.", "With spin–orbit coupling a gap in r²SCAN is usually too narrow, so it needn't be nearer the real one than the gap without."], "values": {"filled_shells": {"Bi 6s": {"electrons_per_atom": 1.8, "centre_eV": -7.94, "lower_mark_eV": -9.8, "upper_mark_eV": -0.4}, "Bi 6p": {"electrons_per_atom": 1.2, "centre_eV": -3.91, "lower_mark_eV": -5.2, "upper_mark_eV": -1.8}, "Ti 3d": {"electrons_per_atom": 1.9, "centre_eV": -3.0, "lower_mark_eV": -4.4, "upper_mark_eV": -0.9}, "O 2p": {"electrons_per_atom": 5.0, "centre_eV": -2.31, "lower_mark_eV": -4.6, "upper_mark_eV": -0.5}}, "shares_within_0.3_eV_of_the_valence_band_top_percent": {"O 2p": 77, "Bi 6s": 16, "Ti 3d": 5, "Bi 6p": 1, "the rest": 1}, "shares_within_0.3_eV_of_the_conduction_band_bottom_percent": {"Ti 3d": 78, "Bi 6p": 15, "O 2p": 5, "the rest": 2}, "shares_of_the_highest_filled_state_percent": {"O 2p": 71, "Bi 6s": 21, "Ti 3d": 6, "Bi 6p": 1, "the rest": 1}, "shares_of_the_lowest_empty_state_percent": {"Ti 3d": 57, "Bi 6p": 37, "O 2p": 2, "the rest": 4}}, "structure": {"origin_choice": 2, "cell": {"a": 10.322}, "sites": [["Bi", "16c", 0, 0, 0], ["Ti", "16d", 0.5, 0.5, 0.5], ["O", "8a", 0.125, 0.125, 0.125], ["O", "48f", 0.4264, 0.125, 0.125]], "relaxed_in": "r²SCAN", "starting_structure": "a calculated one from the Materials Project"}, "ground_state": {"method": "r²SCAN", "program": "our DFT code", "energy_above_hull_meV_per_atom": 56, "magnetic_order": "none"}, "notes_on_the_results": {"notes": ["The remaining notes are on the crystal's structure and ground state.", "Another structure of this formula, one from the Materials Project in space group Pna2_1, lies 38 meV per atom below the crystal.", "Without spin–orbit coupling, a wide gap in r²SCAN of an oxide of Bi is typically within about 10% of the measured edge of absorption."]}, "run_times": {"this_property": ["Our DFT code, r²SCAN single point with density of states (22 atoms, 5×5×5 k-mesh, 10×10×10 k-mesh for the density of states): 13 s on 16 vCPUs (AMD EPYC)."]}}